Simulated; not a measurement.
{"property": "migration barrier, by several methods", "host": "BN", "host_structure": "hexagonal", "defect": "interstitial V", "charge": 2, "unpaired_electrons": 3, "definition": "The highest point of the lowest path that was found on which the guest can travel without end in at least one direction, counted from the defect's lowest form (a form is a relaxed local minimum), at a fixed charge and spin. As for diffusion in equilibrium, the path needn't pass through that form, though a guest that starts there has to get out of it first. The guest may take a host atom's site while that atom stays beside it (within 3.3 Å for the lowest form, unless the path has a lower one, and about 4.7 Å on the way, or 0.3 Å more in the larger cell). It leaves out the energy to form the defect, and any trapping at others. That path is r²SCAN's, for travel within the (0 0 1) plane. A rough first look in r²SCAN tried the charges +5, +4, +3 and +2, and set aside +5, +4 and +3, for which it had no lowest form that held its carriers. This one was taken as the only one left. It needn't be the stable one at a given Fermi level.", "in_every_method": "The structures are r²SCAN's, in fixed supercells on the host's measured lattice (Wyckoff, Crystal Structures, volume 1, 1963), and the other methods' values are at those. A method shares the doubts of those that it builds on. There is no zero-point, thermal or spin–orbit term, and the two functionals have no added dispersion term. The number of unpaired electrons is held. A charged cell has a uniform background, and no correction, which would nearly cancel in a barrier.", "check_against_measurements": "Only the two functionals were set against measurements of anything like this defect. The search can miss a lower form or path, which no later method would mend, and a measured barrier can include trapping or be along a harder direction.", "methods": [{"method": "r²SCAN", "program": "dft", "how": "Plane-wave PAW DFT, on the host's measured lattice (Wyckoff, Crystal Structures, volume 1, 1963), with the supercell fixed and all atoms free, but for one far atom in each layer, whose two coordinates along the layer were fixed to keep the layers in register. Forms were relaxed from many starts and joined by climbing-image elastic bands, in r²SCAN at 420 eV, in 128 sites with one mean-value k-point. The search then went on from its low forms and hops in 432 sites with the Γ point. In all it took 165 relaxations and 136 bands in r²SCAN. r²SCAN's barrier is from single points on the deciding structures, at 520 eV with one mean-value k-point. Those runs were made earlier, and aren't among the times below.", "known_error": "It missed 10 loosely measured barriers of interstitials, most in nitrides, by 0.43 eV on average (at worst 1.15 too low).", "barrier_eV": 1.5}, {"method": "HSE06", "program": "dft", "how": "r²SCAN's value, plus the change from r²SCAN to HSE06 in self-consistent single points, in 128 sites at 520 eV with one mean-value k-point.", "known_error": "With its own structures it did about as well as r²SCAN on those.", "barrier_eV": 1.54}, {"method": "RPA+ on r²SCAN's orbitals", "program": "dft", "how": "r²SCAN's value, plus the change from r²SCAN to exact exchange with random-phase correlation and a local short-range correction, evaluated once on r²SCAN's orbitals. That is for the whole cell of 128 sites at 500 eV, without the cores' correlation, at the one k-point (½, ½, 0).", "known_error": "It wasn't checked on this sort of defect, and was no nearer than r²SCAN to other guests' measured barriers. Another k-point moved its change by up to 0.24 eV in a test with a small gap, and by 0.03 or less in four others.", "barrier_eV": 1.42, "each_run_with_its_scf": ["27.1 minutes on 32 vCPUs, with 29 GiB", "22.1 minutes on 32 vCPUs, with 29 GiB"]}, {"method": "RPA+ on HSE06's orbitals", "program": "dft", "how": "HSE06's value, plus the change from HSE06 to exact exchange with random-phase correlation and a local short-range correction, evaluated once on HSE06's orbitals. That is for the whole cell of 128 sites at 500 eV, without the cores' correlation, at the one k-point (½, ½, 0).", "known_error": "It wasn't checked on this sort of defect, and was no nearer than r²SCAN to other guests' measured barriers. Other k-points moved its change by up to 0.05 eV in five hops in Si and Ge.", "barrier_eV": 1.43, "each_run_with_its_scf": ["33.7 minutes on 32 vCPUs, with 34 GiB", "31.1 minutes on 32 vCPUs, with 34 GiB"]}, {"method": "CCSD(T) embedded in RPA+", "program": "dft", "how": "The value in RPA+ on HSE06's orbitals, plus the change when coupled cluster with singles, doubles and perturbative triples replaces it for a region around the defect, in the same cell and at the same k-point. It keeps about 8 to 11 virtual natural orbitals for each occupied one, with an MP2 correction for more. The rest of the crystal stays in RPA+.", "known_error": "It wasn't checked on this sort of defect, and was no nearer than r²SCAN to other guests' measured barriers. A larger region or more virtual orbitals moved it by up to 0.03 eV in five simple closed-shell hops.", "why_null": "It wasn't run, since a region of whole shells, with all the nearest neighbours of the atoms that change, would have over about 33 occupied orbitals, the limit that was set for these machines' memory.", "barrier_eV": null}], "structures": {"about": "r²SCAN's places in the smaller cell, in Å, of the atoms near the change, at the minimum and then at the saddle, where like atoms are paired by nearness. The saddle needn't lie beside the minimum, so the arrows needn't show a single hop, and an atom's periodic image may be nearer to the guest than the place that is shown.", "unit_cell_ang": [[2.504, 0.0, 0.0], [-1.252, 2.169, 0.0], [0.0, 0.0, 6.661]], "supercell_ang": [[10.016, 0.0, 0.0], [-5.008, 8.674, 0.0], [0.0, 0.0, 13.322]], "atoms": ["V 0.00 0.00 0.00 → 0.97 0.57 0.22", "B 1.29 0.74 1.87 → 1.25 0.73 2.31", "N 1.24 0.72 -1.74 → 1.27 0.73 -1.89", "N 0.00 1.43 1.74 → 0.00 1.43 1.99", "N 1.24 -0.72 1.74 → 1.23 -0.72 1.98", "N 0.00 -1.43 -1.74 → 0.02 -1.43 -1.76", "N -1.24 0.72 -1.74 → -1.23 0.73 -1.76", "N -1.24 -0.72 1.74 → -1.27 -0.73 1.87", "B 0.00 -1.48 1.87 → -0.04 -1.47 1.93", "N 2.51 1.45 1.81 → 2.47 1.43 1.87", "B 0.00 1.49 -1.87 → -0.01 1.48 -1.91", "B 1.29 -0.74 -1.87 → 1.27 -0.75 -1.91", "B -1.29 0.74 1.87 → -1.29 0.71 1.93", "B -1.29 -0.74 -1.87 → -1.25 -0.72 -1.76", "B 2.52 1.46 -1.72 → 2.55 1.47 -1.87", "B 0.00 2.92 1.71 → -0.01 2.91 1.88", "B 2.52 -1.46 1.71 → 2.51 -1.46 1.88", "B 2.51 2.90 1.76 → 2.49 2.90 1.82", "B 3.77 0.72 1.75 → 3.76 0.71 1.82", "N 0.00 2.90 -1.81 → 0.01 2.90 -1.81", "N 2.51 -1.45 -1.81 → 2.52 -1.44 -1.81"]}, "run_times": ["r²SCAN single point, in the DFT code, 2 runs (129 atoms): 16 s each on 16 vCPUs (AMD EPYC).", "HSE06 single point, in the DFT code, 2 runs (129 atoms): 81 to 103 s each on 16 vCPUs (AMD EPYC).", "RPA+ single point on r²SCAN's orbitals, in the DFT code, 2 runs (129 atoms): 1,330 to 1,630 s each on 32 vCPUs (AMD EPYC).", "RPA+ single point on HSE06's orbitals, in the DFT code, 2 runs (129 atoms): 1,869 to 2,023 s each on 32 vCPUs (AMD EPYC)."]}